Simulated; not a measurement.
{"formula": "In2SnTe4", "space_group": "I-4", "property": "Seebeck coefficient against doping and temperature", "of": {"carriers": "holes"}, "method": {"name": "Boltzmann equation at a constant relaxation time, on HSE06's bands with spin–orbit coupling, as our own script fitted them to its levels and r²SCAN's", "program": "The DFT code and BoltzTraP2 26.3.1", "known_error": "In our tests on 16 doped crystals with gaps under 1 eV in r²SCAN, it missed 66 measured coefficients by 20 μV/K in the median, and nine in ten by under 70."}, "notes": ["BoltzTraP2 interpolated the bands from 433 k-points that symmetry leaves distinct, and misses further points near the edges by about 1 meV.", "Each mass is that of one parabolic band with as many holes and the same conductivity or Seebeck coefficient. Those are of the holes alone, and count the undoped crystal's own among them.", "The values without an axis are for grains of all orientations side by side.", "While one sign of carrier conducts, the coefficient depends on how the relaxation time changes with energy, and not on its length. The second set of values has scattering in proportion to the density of states, which in doped crystals missed measurements by more, nearly always falling short, and sometimes had the wrong sign.", "The highest power factor is sought among the dopings of 10¹⁷ to 10²¹ per cm³ that give the coefficient the carriers' own sign, and leave the Fermi level within 0.5 eV of the gap.", "Doping only moves the Fermi level in the static crystal's bands, which is crude at 10²¹ per cm³. Phonon drag and polarons are left out, and whether the crystal can be so doped or so heated isn't calculated."], "caution": "Some of these results are doubtful; see the notes after them.", "values": {"net_doping_per_cm3": [1e+18, 1e+19, 1e+20, 1e+21], "seebeck_coefficient_microvolt_per_K": {"300 K": [568, 372, 186, 56], "600 K": [642, 465, 271, 99], "900 K": [100, 467, 313, 126]}, "seebeck_coefficient_with_scattering_by_density_of_states_microvolt_per_K": {"300 K": [507, 311, 131, 29], "600 K": [387, 403, 215, 64], "900 K": [-352, 120, 260, 94]}, "seebeck_coefficient_by_axis_microvolt_per_K": {"a": {"300 K": [568, 372, 186, 56], "600 K": [651, 464, 270, 98], "900 K": [257, 483, 312, 123]}, "c": {"300 K": [568, 371, 181, 75], "600 K": [466, 474, 284, 133], "900 K": [-373, 224, 344, 171]}}, "conductivity_over_relaxation_time_1e18_per_ohm_m_s": {"300 K": [0.054, 0.54, 5.2, 43], "600 K": [0.049, 0.47, 4.7, 40], "900 K": [0.17, 0.44, 4.1, 36]}, "conductivity_over_relaxation_time_by_axis_1e18_per_ohm_m_s": {"a": {"300 K": [0.077, 0.77, 7.5, 61], "600 K": [0.069, 0.68, 6.7, 57], "900 K": [0.19, 0.62, 5.9, 51]}, "c": {"300 K": [0.0069, 0.069, 0.67, 5.4], "600 K": [0.0072, 0.062, 0.61, 5.8], "900 K": [0.12, 0.085, 0.6, 6.0]}}, "undoped_seebeck_coefficient_microvolt_per_K": {"600 K": -79, "900 K": -56}, "undoped_seebeck_coefficient_with_scattering_by_density_of_states_microvolt_per_K": {"600 K": -537, "900 K": -362}, "undoped_seebeck_coefficient_by_axis_microvolt_per_K": {"a": {"600 K": 163, "900 K": 104}, "c": {"600 K": -566, "900 K": -399}}, "undoped_conductivity_over_relaxation_time_1e18_per_ohm_m_s": {"600 K": 0.012, "900 K": 0.17}, "undoped_conductivity_over_relaxation_time_by_axis_1e18_per_ohm_m_s": {"a": {"600 K": 0.012, "900 K": 0.18}, "c": {"600 K": 0.011, "900 K": 0.16}}, "undoped_carriers_of_each_sign_per_cm3": {"600 K": 9e+16, "900 K": 1.5e+18}, "fermi_level_below_the_valence_band_top_eV": {"300 K": [-0.11, -0.04, 0.03, 0.17], "600 K": [-0.27, -0.15, -0.03, 0.16], "900 K": [-0.4, -0.28, -0.1, 0.13]}, "conductivity_mass_in_electron_masses": {"300 K": [0.52, 0.52, 0.54, 0.66], "600 K": [0.59, 0.59, 0.61, 0.71], "900 K": [0.67, 0.67, 0.68, 0.78]}, "seebeck_mass_in_electron_masses": {"300 K": [1.8, 1.8, 1.8, 1.9], "600 K": [1.9, 1.9, 1.9, 1.8], "900 K": [1.8, 1.8, 1.8, 1.6]}, "highest_power_factor_over_relaxation_time_1e10_W_per_m_K2_s": {"300 K": 20, "600 K": 47, "900 K": 63}, "doping_at_that_power_factor_per_cm3": {"300 K": 2e+20, "600 K": 4e+20, "900 K": 5e+20}, "seebeck_coefficient_at_that_power_factor_microvolt_per_K": {"300 K": 128, "600 K": 158, "900 K": 174}, "gap_of_these_bands_eV": 0.66}, "structure": {"cell": {"a": 7.308, "c": 9.256}, "sites": [["In", "2a", 0, 0, 0], ["In", "2c", 0, 0.5, 0.25], ["Sn", "2b", 0, 0, 0.5], ["Te", "8g", 0.2224, 0.2401, 0.8422]], "relaxed_in": "r²SCAN+rVV10", "starting_structure": "a calculated one from the Open Quantum Materials Database"}, "ground_state": {"method": "r²SCAN+rVV10", "program": "dft", "energy_above_hull_meV_per_atom": 94, "magnetic_order": "none"}, "notes_on_the_results": {"notes": ["The bands are r²SCAN's, corrected by a fit to HSE06's own levels at 39 k-points. Near the edges the fit misses a point that is left out of it by about 3 meV, on average.", "The bands have a gap of 0.66 eV, against a gap of 0.44 eV in r²SCAN with spin–orbit coupling. HSE06 was made self-consistent on a thin k-mesh, which can widen a narrow gap by about 0.05 eV.", "Within 0.3 eV of their top, the valence bands have maxima at a point near k = (0.61, 0.02, 0.01) (4 valleys, in one spin–orbit branch) and at the zone-boundary point k = (0.5, 0.5, 0.5) (2 valleys, in one spin–orbit branch, 0.29 eV lower). Here k is in the reciprocal axes of the conventional cell. Valleys with a barrier of under 15 meV between them count as one. Where the coupling parts the spins, a valley that is named for a point may lie beside it.", "The undoped crystal's own electrons and holes change the coefficient by 10 μV/K or more up to 10¹⁸ per cm³ at 600 K and up to 10¹⁹ at 900 K, and the second set's often at heavier doping and lower temperature too. Those values hang on the gap, and on giving electrons and holes the same relaxation time.", "The undoped values hang on the gap, and the coefficient above all on the assumption that electrons and holes have the same relaxation time. At 600 K they hold only for a perfect crystal, since a real one's defects can outnumber so few carriers. At 300 K the gap is too wide for the sums to give them.", "The remaining notes are on the crystal's structure and ground state.", "The crystal's relaxation moved far from the starting structure.", "In r²SCAN+rVV10, a gap as narrow as this crystal's is often half the real one, or less."]}, "run_times": {"this_property": ["r²SCAN single point, 2 runs (7 atoms): 7 s (4×4×4 k-mesh) and 10 s (144 k-points) on 4 vCPUs (AMD EPYC).", "r²SCAN single point with band energies, 2 runs (7 atoms, 108 k-points): 13 s (bands at 10 k-points) and 25 s (bands at 78 k-points) on 4 vCPUs (AMD EPYC).", "r²SCAN+SOC single point with band energies, 8 runs (7 atoms, 72 k-points): from 9 s (bands at 24 k-points) to 63 s (bands at 129 k-points) on 16 vCPUs, summing to 5.1 min.", "r²SCAN+SOC single point with band energies (7 atoms, 72 k-points, bands at 3 k-points): 64 s on 4 vCPUs (Intel Xeon).", "Gaussian-process model of a hybrid's correction to the bands, 3 runs: 2 s each on 4 vCPUs (Intel Xeon), summing to 6 s.", "HSE06+SOC single point with band energies, 2 runs (7 atoms, 16 k-points, light settings): 4.9 min (bands at 15 k-points) and 9.0 min (bands at 19 k-points) on 16 vCPUs (Intel Xeon).", "BoltzTraP2, band interpolation and Boltzmann transport (7 atoms, 10 bands, 433 irreducible k-points): 12 s on 4 vCPUs (Intel Xeon).", "BoltzTraP2, band interpolation and search for valleys (7 atoms, 10 bands, 433 irreducible k-points): 9 s on 4 vCPUs (Intel Xeon).", "Together these used 5.2 vCPU-hours."]}}